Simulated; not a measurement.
{"formula": "TlUH2Cl8", "space_group": "P-1", "property": "effective masses", "method": {"name": "r²SCAN+rVV10 without spin–orbit coupling or phonons, as the bare bands' conductivity masses, averaged over each edge's carriers at 300 K", "program": "The DFT code and BoltzTraP2 26.3.1"}, "notes": ["A carrier's mass is the harmonic mean over directions.", "The distance to the next band is the least at one k-point, among the states within 0.1 eV of the edge.", "A density-of-states mass is that of one band with both spins which would hold as many carriers.", "The moments are held in their order, which a real crystal may have lost at 300 K. Another order, even of nearly the same energy, can halve or double a heavy mass.", "Values are capped at 50 mₑ. A heavier mass is only rough, and the interpolation's noise can make it far too light.", "In reality an actinide's 5f bands are much changed by spin–orbit coupling and by correlation, which are left out, so the figures for any edge that is made of them are only a rough guide.", "Coordinates of k are in the reciprocal axes of the conventional cell.", "The remaining notes are on the crystal's structure and ground state.", "A partly filled 5f shell has several states in r²SCAN, and a calculation can end in one that is up to 0.1 eV per atom above the lowest, with another gap and another ranking of the magnetic orders. In our tests against measurement, r²SCAN bound uranium's fluorides and chlorides too strongly, by 0.06 to 0.24 eV per atom, and most at its highest valences.", "The ground state's moments on uranium are the spins alone, without the orbital moments that spin–orbit coupling brings. The real moments on uranium, and their order, may be quite different, or they may vanish.", "r²SCAN puts the filled 5f levels of uranium too high and the empty ones too low, so the real gap may be much wider than r²SCAN's, as it was by 1.5 to 2 eV in our tests of three dioxides.", "With spin–orbit coupling a gap in r²SCAN+rVV10 is usually too narrow, so it needn't be nearer the real one than the gap without.", "r²SCAN+rVV10 can choose the wrong magnetic order, or give one to a crystal that really has none."], "caution": "Some of these results are doubtful; see the notes after them.", "structure": {"cell": {"a": 6.35, "b": 6.306, "c": 8.893, "alpha": 82.92, "beta": 72.71, "gamma": 78.17}, "sites": [["Tl", "1a", 0, 0, 0], ["U", "1b", 0, 0, 0.5], ["H", "2i", 0.2958, 0.5516, 0.7358], ["Cl", "2i", 0.2452, 0.1049, 0.6464], ["Cl", "2i", 0.2422, 0.6302, 0.4745], ["Cl", "2i", 0.2433, 0.129, 0.2353], ["Cl", "2i", 0.2971, 0.5131, 0.8822]], "relaxed_in": "r²SCAN+rVV10", "starting_structure": "a calculated one from the Alexandria database"}, "values": {"electron_mass_mₑ": 19, "electron_masses_by_direction_mₑ": {"at 12° from c": 12, "at 20° from [1−10]": 18, "at 14° from [110]": 49}, "electron_density_of_states_mass_mₑ": 9.6, "effective_density_of_conduction_states_at_300_K_per_cm3": 7.4e+20, "conduction_bottom_at": "zone-boundary point k = (0.5, 0.5, 0)", "distance_to_the_next_conduction_band_of_its_spin_eV": 0.0, "distance_to_the_conduction_bottom_of_the_other_spin_eV": 0.25, "hole_mass_mₑ": "over 50", "hole_masses_by_direction_mₑ": {"at 8° from a": "over 50", "at 11° from the normal to the ac plane": "over 50", "at 4° from the normal to the ab plane": "over 50"}, "hole_density_of_states_mass_mₑ": 23, "effective_density_of_valence_states_at_300_K_per_cm3": 2.7e+21, "valence_top_at": "zone-boundary point k = (0, 0, 0.5)", "distance_to_the_next_valence_band_of_its_spin_eV": 0.86, "distance_to_the_valence_top_of_the_other_spin_eV": 0.86}, "ground_state": {"method": "r²SCAN+rVV10", "program": "dft", "energy_above_hull_meV_per_atom": 13, "magnetic_order": "ferromagnetic", "kind_of_order_is_decided_in_this_method": false}, "notes_on_the_results": {"notes": ["The valence band comes within 0.02 eV of its top at the zone-boundary point k = (0.5, 0.5, 0) too.", "Holes, whose edge lies at the zone-boundary point k = (0, 0, 0.5): 3100 mₑ at 8° from a, 18000 at 11° from the normal to the ac plane and 38000 at 4° from the normal to the ab plane, with a harmonic mean of 7400. Their band comes within 0.02 eV of that edge at the zone-boundary point k = (0.5, 0.5, 0), where the gap counts as direct. Their density-of-states mass, that of one band with both spins which would hold as many carriers as all their valleys do, is 22.8 mₑ. At the edge's own wavevector, the next band of its spin lies 0.92 eV lower. Among the states within 0.1 eV of the edge, that vertical distance falls to about 0.86 eV. The other spin's edge lies about 0.86 eV lower.", "HSE06 puts the conduction bottom at zone-boundary point k = (0, 0.5, 0), so the electrons' masses may differ from these.", "HSE06 puts the valence top at zone-boundary point k = (0, 0.5, 0.5), so the holes' masses may differ from these.", "The gap of these bands, 1.69 eV, is well under HSE06's, 3.43, so their edges may be other states than the real ones, or have other shapes.", "The remaining notes are on the crystal's structure and ground state.", "The magnetic order is undecided, since the lowest states are too close to rank with confidence."], "on_the_method": {"known_error": "We have no test on magnets or on bands as narrow as its electrons' and holes', whose masses depend strongly on the functional, and whose real carriers often hop as small polarons."}}, "run_times": {"this_property": ["r²SCAN+rVV10 single point with band energies, 5 runs (12 atoms, 120 k-points, spin-polarised): from 16 s (bands at 86 k-points) to 80 s (bands at 306 k-points) on 16 vCPUs, summing to 2.8 min.", "BoltzTraP2, band interpolation and Boltzmann transport (12 atoms, 10 bands, 352 irreducible k-points): 5 s on 4 vCPUs (AMD EPYC).", "Together these used 44 vCPU-minutes."]}}